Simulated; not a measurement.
{"formula": "SrIrGa2", "space_group": "R-3m", "property": "orbital make-up of the electronic states", "method": {"name": "r²SCAN, with Löwdin's projections of the states", "program": "our DFT code", "known_error": "In our tests on 61 crystals, our DFT code and VASP agreed within 0.05 eV on a centre and 1 point on a share nine times in ten, but another choice of orbitals often changes a share by 10 to 60% of itself, and typically moves a centre by 0.1 eV, or by 0.3 for an early metal's d and 0.7 for a metal's p."}, "notes": ["Our DFT code projects the states on free atoms' orbitals, made orthogonal by Löwdin's method, and our own script averages over energy, so counts and shares are approximate.", "A shell's centre is the mean energy of the middle 80% of its filled states, over all its element's atoms, and its marks are the means around their 10% and 90% points. Its count includes its share of the bonds, so a formally empty shell has one too.", "Energies are from the Fermi level, and states are counted down to −12 eV, or −17 for Ga 4s and Ga 4p. A shell may have gaps between its marks, so its centre is a mean and needn't be a level. Weight in a distant band can pull a mark far out, and the centre too.", "Densities of states are of both spins, and are converged to about 5%, except beside narrow peaks and in dips. Those at the Fermi level are averaged over about 0.1 eV, so beside a steep edge they take in its tail.", "The rest of the states lies in shells that aren't named, such as most elements' outer s, or in no orbital, as between the atoms. Most metals' empty p shells aren't projected on, so their neighbours' counts and shares take in part of that weight.", "The empty d shell of Sr is projected on for the shares, and not for the counts.", "The d shell of Sr is wide enough to take in part of the neighbours' states, so its weight at the Fermi level can be too high.", "These states are calculated without spin–orbit coupling, which would split Ir 5d."], "structure": {"cell": {"a": 4.275, "c": 16.551}, "sites": [["Sr", "3a", 0, 0, 0], ["Ir", "3b", 0, 0, 0.5], ["Ga", "6c", 0, 0, 0.202]], "relaxed_in": "r²SCAN", "starting_structure": "a calculated one from the Alexandria database"}, "values": {"filled_shells": {"Ir 5d": {"electrons_per_atom": 8.2, "centre_eV": -2.67, "lower_mark_eV": -4.8, "upper_mark_eV": -1.5}, "Ga 4s": {"electrons_per_atom": 1.2, "centre_eV": -6.78, "lower_mark_eV": -9.6, "upper_mark_eV": -2.2}, "Ga 4p": {"electrons_per_atom": 2.4, "centre_eV": -3.19, "lower_mark_eV": -7.4, "upper_mark_eV": -0.6}}, "states_at_the_fermi_level_per_eV_per_atom": 0.37, "mean_states_per_eV_per_atom_in_ranges_from_the_fermi_level": {"−1.5 to 0 eV": 0.46, "−0.3 to 0 eV": 0.34, "0 to 0.3 eV": 0.43, "0 to 1.5 eV": 0.51}, "shares_at_the_fermi_level_percent": {"Ga 4p": 42, "Sr 4d": 28, "Ir 5d": 20, "Ga 4s": 3, "the rest": 7}, "states_at_the_fermi_level_per_eV_per_atom_of_its_element": {"Sr 4d": 0.41, "Ir 5d": 0.29, "Ga 4s": 0.022, "Ga 4p": 0.31}}, "ground_state": {"method": "r²SCAN", "program": "our DFT code", "energy_above_hull_meV_per_atom": 31, "magnetic_order": "none"}, "notes_on_the_results": {"notes": ["Within 1.5 eV of the Fermi level the density of states, per eV and atom and averaged over about 0.1 eV, is highest (0.85) at +0.65 eV. It stays above half of that from +0.12 to +0.93 eV. Within 1.5 eV of the Fermi level it is lowest (0.34) at +1.05 eV."]}, "run_times": {"this_property": ["Our DFT code, r²SCAN single point with density of states, 2 runs (4 atoms, 10×10×10 k-mesh, 18×18×18 k-mesh for the density of states): 12 s each on 16 vCPUs (AMD EPYC).", "Of these, the runs added for the analysis of the shells (methods run: r²SCAN) used 3.2 vCPU-minutes.", "Of these, the runs added for the analysis of the Fermi level (methods run: r²SCAN) used 3.2 vCPU-minutes.", "A calculation may also rest on runs that weren't added for it."]}}